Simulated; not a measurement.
{"formula": "CeTe2Br2", "space_group": "C2/m", "property": "band gap", "method": {"name": "HSE06, without phonons or spin–orbit coupling", "program": "dft", "known_error": "We have no test on such magnets, and in our tests on 44 magnetic insulators of 3d metals HSE06 missed the measured gap by 0.7 eV on average."}, "notes": ["Whether the gap is direct is judged in the zone of the magnetic cell, which is twice as large as the crystal's primitive cell and folds its bands.", "Spin–orbit coupling, which is left out, may narrow or close this gap.", "In our tests on 257 tellurides, it took 0.2 eV off the gap in the median, and up to 0.6.", "The remaining notes are on the crystal's structure and ground state.", "r²SCAN leaves the 4f electron of trivalent Ce at the Fermi level, which can make an insulator a metal. A partly filled 4f shell has several states in r²SCAN, and a calculation can end in one that is up to 0.1 eV per atom above the lowest.", "r²SCAN+rVV10 can choose the wrong magnetic order, or give one to a crystal that really has none."], "caution": "The crystal's structure or ground state is in some doubt; see the notes after the results.", "structure": {"cell": {"a": 7.276, "b": 14.57, "c": 7.315, "beta": 115.4}, "sites": [["Ce", "4g", 0, 0.1576, 0], ["Te", "4i", 0.1392, 0, 0.3515], ["Te", "4i", 0.3519, 0, 0.1304], ["Br", "8j", 0.2871, 0.2901, 0.2528]], "relaxed_in": "r²SCAN+rVV10", "starting_structure": "a calculated one from the Alexandria database"}, "values": {"band_gap_eV": 0.43, "gap_type": "indirect", "least_direct_gap_eV": 0.55, "band_gap_with_spin_orbit_eV": null, "sizes_of_the_largest_moments_within_atomic_spheres_μB": {"Ce": 0.9}}, "ground_state": {"method": "r²SCAN+rVV10", "program": "dft", "energy_above_hull_meV_per_atom": 116, "band_gap_eV": 0.19, "band_gap_with_spin_orbit_eV": 0.19, "magnetic_order": "antiferromagnetic", "kind_of_order_is_decided_in_this_method": false}, "notes_on_the_results": {"notes": ["HSE06 with spin–orbit coupling isn't set up here for magnets. The change that the coupling makes in r²SCAN+rVV10 would leave a gap of 0.43 eV, but what it does to this partly filled shell there needn't hold in HSE06.", "The remaining notes are on the crystal's structure and ground state.", "The crystal's relaxation moved far from the starting structure.", "The magnetic order is undecided, since the states that were compared may fill their orbitals differently."]}, "run_times": {"this_property": ["HSE06 single point with band energies, 4 runs (20 atoms, 12 k-points, spin-polarised): from 14 min (bands at 7 k-points) to 24 min (bands at 15 k-points) on 32 vCPUs (Intel Xeon), summing to 77 min.", "PBEsol+U single point, 3 runs (20 atoms, 4 k-points, spin-polarised): 45 s to 2.9 min each on 4 vCPUs (Intel Xeon), summing to 5.0 min.", "PBEsol+U search for the lowest filling of the orbitals (20 atoms, 4 k-points, spin-polarised, light settings): 2.3 min on 4 vCPUs (Intel Xeon).", "Together these used 41 vCPU-hours."]}}